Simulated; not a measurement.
{"formula": "Sr2GaNbO6", "space_group": "I4/m", "property": "point defect", "of": {"defect": "O vacancy", "site": ["O", "4e", 0, 0, 0.2501]}, "method": {"name": "HSE06 supercell at one k-point, with the atoms held where r²SCAN left them after a search in PBEsol, and corrected for its size", "program": "VASP 6.6.1, with our DFT code for the band gap and the permittivities, and pydefect 0.10.1 for the correction", "known_error": "Seven anion vacancies' levels were 0.5 eV from measured ones on average."}, "notes": ["A charge more negative than −2 would be unusual for this defect, and isn't counted.", "Each charge's spin was chosen at a k-point that splits degenerate levels, and in PBEsol unless another came close there, so a higher one may be the true one.", "The remaining notes are on the crystal's structure and ground state.", "In a wide-gap oxide of Ti, V, Nb, Ta, Mo or W, the gap in r²SCAN is typically 0 to 15% below the measured edge of absorption, by our tests."], "caution": "Some of these results are doubtful; see the notes after them.", "structure": {"cell": {"a": 5.562, "c": 7.929}, "sites": [["Sr", "4d", 0, 0.5, 0.25], ["Ga", "2a", 0, 0, 0], ["Nb", "2b", 0, 0, 0.5], ["O", "4e", 0, 0, 0.2501], ["O", "8h", 0.2218, 0.2779, 0]], "relaxed_in": "r²SCAN", "starting_structure": "a calculated one from the Materials Cloud three-dimensional crystals database, as copied in the data set Massive Atomic Diversity"}, "values": {"host_band_gap_eV": 4.96, "stable_charges": [2, 0, -1, -2], "further_charges_may_be_stable": true, "transition_levels": [{"charges": "+2/0", "above_valence_band_eV": 3.54, "below_conduction_band_eV": 1.42}, {"charges": "0/-1", "above_valence_band_eV": 4.03, "below_conduction_band_eV": 0.93}, {"charges": "-1/-2", "above_valence_band_eV": 4.48, "below_conduction_band_eV": 0.47}]}, "ground_state": {"method": "r²SCAN", "program": "our DFT code", "energy_above_hull_meV_per_atom": 0, "magnetic_order": "none"}, "notes_on_the_results": {"notes": ["Charges from +2 to −4 were calculated, in a supercell of 60 atoms whose images lie 9.6 Å apart. There, at one mean-value k-point, away from Γ, VASP relaxed 23 defect structures with PBEsol, and then, with r²SCAN, the best at each charge that the defect held. A relaxation stops, often at its first step in the second functional, once it is predicted to gain under 4 meV more in the first or 8 meV in the second, and that gain is counted. One that runs out of steps may have up to 50 meV left. The size correction (after Kumagai and Oba) uses a static permittivity of 28 to 31 by axis. Of two sites it is on the one that is lowest at a charge of +2, by 0.04 eV in PBEsol. Its other charges were started only there, and on another site its levels may differ.", "VASP then ran HSE06 on seven of the defect's structures and on the perfect cell, with the atoms held. Those are the states that were stable in r²SCAN or might become so, and the hybrid hasn't tested any other charge. The valence-band top is the perfect cell's highest level, moved by r²SCAN's step from its k-point to the true top, and the gap of 5.0 eV is HSE06's by our DFT code.", "A carrier is widely spread in the hybrid. In so small a cell its exchange with itself and the size correction then make its level too deep, so that isn't settled.", "As the Fermi level rises through the gap, the defect's charge seems to go from +2 to 0, then −1, then −2, then −3. (+2/0) lies 3.54 eV above the valence-band top and 1.42 eV below the conduction-band bottom. It takes more than one electron at once, but there the charge +1 lies 0.08 eV higher, so near that a negative U isn't shown. (0/−1) lies 4.03 eV above the valence-band top and 0.93 eV below the conduction-band bottom. (−1/−2) lies 4.48 eV above the valence-band top and 0.47 eV below the conduction-band bottom. (−2/−3) isn't settled, and came out 4.86 eV above the valence-band top and 0.10 eV below the conduction-band bottom.", "Counting from the valence-band top, the study from r²SCAN's energies, in the same gap, has (+2/0) at 3.49 eV; (0/−1) at 4.16 eV; (−1/−2) at 4.47 eV.", "At a charge of +2, its nearest Ga (at first 1.98 Å away) moves about 0.15 Å outwards, and its nearest Nb (at first 1.98 Å away) moves about 0.15 Å outwards. At a charge of 0, its nearest Ga (at first 1.98 Å away) moves about 0.6 Å inwards, and its nearest Nb (at first 1.98 Å away) moves by under 0.05 Å on average. At a charge of −1, with one unpaired electron and 80% of the atoms' spin on one Nb, its nearest Ga (at first 1.98 Å away) moves about 0.65 Å inwards, and its nearest Nb (at first 1.98 Å away) moves about 0.15 Å inwards. At a charge of −2, with two unpaired electrons and 85% of the atoms' spin on one Nb, its nearest Ga (at first 1.98 Å away) moves about 0.7 Å inwards, and its nearest Nb (at first 1.98 Å away) moves about 0.3 Å inwards. At a charge of −3, with three unpaired electrons and 54% of the atoms' spin on one Nb, its nearest Ga (at first 1.98 Å away) moves about 0.75 Å inwards, and its nearest Nb (at first 1.98 Å away) moves about 0.3 Å inwards.", "At a charge of −3 a carrier has a wide orbital, which in so small a cell gains up to 0.18 eV too much by exchange with itself, so it may be bound that much less.", "That near the conduction-band bottom, and at so high a charge, (−2/−3) may not lie in the gap at all, given the error of the correction for the cell's size. At a charge of −3 the defect has more electrons than its kind usually holds. The extra electrons may be trapped on the host's atoms beside it, and no run shows whether they would be lower if trapped far away.", "In the study in r²SCAN, the last electron at a charge of −2 is bound hardly more deeply, if at all, than one that traps itself in the perfect crystal, which gains 0.55 eV with its self-interaction avoided. So it may belong or pass to the host, and that charge may not be stable. In such a compound of Nb, HSE06's gap may be too wide as well as too narrow, and the levels' depths err with it."]}, "run_times": {"this_property": ["Our DFT code, r²SCAN single point (10 atoms, 4×4×4 k-mesh): 7 s on 4 vCPUs (AMD EPYC).", "Our DFT code, HSE06 single point with band energies (10 atoms, 4×4×4 k-mesh, bands at 4 k-points): 27 s on 16 vCPUs (AMD EPYC).", "Our DFT code, r²SCAN single point with band energies (10 atoms, 6×6×6 k-mesh, bands at 4 k-points): 10 s on 4 vCPUs (AMD EPYC).", "Our DFT code, r²SCAN DFPT Γ-point phonons, permittivity and Born charges with their ground state (10 atoms, 4×4×4 k-mesh, further k-points of its own for the field's response): 14 s on 16 vCPUs (AMD EPYC).", "pydefect, finite-size charge corrections, 32 runs: 1 to 3 s each on 4 vCPUs, summing to 71 s.", "Its runs, timed or not, include those on the perfect crystal, and the semilocal search for the defect's structures."]}}